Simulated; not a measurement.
{"formula": "C32H26N2", "space_group": "P-1", "property": "band gap", "method": {"name": "HSE06, without phonons or spin–orbit coupling, but for the values that name the coupling", "program": "dft", "known_error": ""}, "notes": ["Coordinates of k are in the reciprocal axes of the conventional cell."], "structure": {"cell": {"a": 8.274, "b": 9.036, "c": 8.945, "alpha": 78.37, "beta": 65.99, "gamma": 66.69}, "sites": [["C", "2i", 0.0185, 0.3931, 0.3497], ["C", "2i", 0.0429, 0.9577, 0.8437], ["C", "2i", 0.0718, 0.2322, 0.406], ["C", "2i", 0.1094, 0.9041, 0.0914], ["C", "2i", 0.1324, 0.4418, 0.2007], ["C", "2i", 0.1527, 0.8615, 0.9348], ["C", "2i", 0.2376, 0.1196, 0.3115], ["C", "2i", 0.2994, 0.3291, 0.1053], ["C", "2i", 0.3245, 0.2427, 0.7948], ["C", "2i", 0.3412, 0.1952, 0.6492], ["C", "2i", 0.3504, 0.1677, 0.1611], ["C", "2i", 0.406, 0.702, 0.5002], ["C", "2i", 0.4207, 0.3796, 0.9449], ["C", "2i", 0.4216, 0.6546, 0.3557], ["C", "2i", 0.4421, 0.3202, 0.7941], ["C", "2i", 0.4747, 0.2235, 0.5013], ["H", "2i", -0.0168, 0.1947, 0.523], ["H", "2i", 0.0755, 0.9246, 0.722], ["H", "2i", 0.1112, 0.5181, 0.5781], ["H", "2i", 0.0917, 0.5673, 0.1573], ["H", "2i", 0.195, 0.8294, 0.1626], ["H", "2i", 0.2182, 0.2214, 0.909], ["H", "2i", 0.2719, 0.7538, 0.8845], ["H", "2i", 0.2486, 0.1367, 0.6514], ["H", "2i", 0.2802, -0.0059, 0.3543], ["H", "2i", 0.3025, 0.6782, 0.615], ["H", "2i", 0.3325, 0.5934, 0.3555], ["H", "2i", 0.4809, 0.0802, 0.0883], ["H", "2i", 0.4851, 0.188, 0.388], ["N", "2i", 0.49, 0.524, 0.0725]], "relaxed_in": "r²SCAN+rVV10", "starting_structure": "a measured one from the Crystallography Open Database"}, "values": {"band_gap_eV": 3.18, "gap_type": "indirect, but nearly direct", "valence_top_at": "zone-boundary point k = (0.5, 0.5, 0)", "conduction_bottom_at": "zone-boundary point k = (0, 0.5, 0)", "least_direct_gap_eV": 3.2, "least_direct_gap_at": "zone-boundary point k = (0, 0.5, 0)", "band_gap_with_spin_orbit_eV": 3.18}, "ground_state": {"method": "r²SCAN+rVV10", "program": "dft", "energy_above_hull_meV_per_atom": 190, "band_gap_eV": 2.41, "magnetic_order": "none"}, "notes_on_the_results": {"notes": ["Spin–orbit coupling doesn't change the gap in r²SCAN on this structure, and so is taken not to change HSE06's.", "The remaining notes are on the crystal's structure and ground state.", "Its volume ends 7% smaller than in the measured structure from which it began. The calculation leaves out thermal and zero-point expansion."]}, "run_times": {"this_property": ["HSE06 single point with band energies (60 atoms, 3×3×3 k-mesh, bands at 7 k-points): 36 s on 32 vCPUs (AMD EPYC).", "r²SCAN single point, 2 runs (60 atoms): 8 s (3×3×3 k-mesh) and 13 s (80 k-points) on 16 vCPUs (AMD EPYC).", "r²SCAN single point with band energies, 2 runs (60 atoms, 3×3×3 k-mesh): 18 s (bands at 51 k-points) and 25 s (bands at 106 k-points) on 16 vCPUs (AMD EPYC).", "r²SCAN+SOC single point with band energies (60 atoms, 3×3×3 k-mesh, with a search for the band edges over many further k-points): 25 s on 16 vCPUs (AMD EPYC).", "Together these used 43 vCPU-minutes.", "Of these, the runs added for a study of the band edges with spin–orbit coupling (methods run: r²SCAN, r²SCAN+SOC) used 24 vCPU-minutes.", "A calculation may also rest on runs that weren't added for it."]}}